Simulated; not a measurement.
{"formula": "CeB6", "space_group": "Pm-3m", "property": "sound speeds, the Debye temperature, and rough estimates of the thermal conductivity", "method": {"name": "Christoffel's equation for sound, starting from the crystal as relaxed in RPBE", "program": "dft", "run_in": "RPBE", "by_quantity": ["Debye temperature, longitudinal speed of sound, transverse speed of sound: RPBE, from the elastic constants"], "in_general": "The elastic constants, from strained cells in the ground state's own method, give the speeds and the Debye temperature. Cahill's model gives the conductivity of a glass, and Slack's formula a rough one for the crystal, with no scattering calculated and the anharmonicity guessed from Poisson's ratio. In our test on 51 measured crystals, with r²SCAN's elastic constants, Slack's was typically off by a factor of 2.6, either way. The ground state's own program gives the stresses. Our own scripts fit the elastic constants to them, and apply the published formulas."}, "structure": {"cell": {"a": 4.147}, "sites": [["Ce", "1a", 0, 0, 0], ["B", "6f", 0.1988, 0.5, 0.5]], "relaxed_in": "RPBE", "starting_structure": "a measured one from the Crystallography Open Database"}, "values": {"longitudinal_sound_speed_of_a_polycrystal_in_km/s": 8.11, "shear_sound_speed_of_a_polycrystal_in_km/s": 4.9, "Debye_mean_of_the_sound_speeds_in_km/s": 5.21, "highest_sound_speed_in_any_direction_in_km/s": 9.83, "lowest_sound_speed_in_any_direction_in_km/s": 3.84, "acoustic_impedance_of_a_polycrystal_in_MRayl": 38.7, "Debye_temperature_from_the_elastic_constants_in_K": 716, "least_lattice_thermal_conductivity_at_300_K_by_Cahill's_model_in_W/(m_K)": 1.54, "lattice_thermal_conductivity_at_300_K_by_Slack's_formula_in_W/(m_K)": null}, "notes_on_the_results": {"notes": ["Sound, from the elastic constants by the DFT code's RPBE: in a polycrystal 8.11 km/s lengthwise and 4.90 in shear, from a bulk modulus of 161 GPa, a shear modulus of 115 GPa and a density of 4.77 g/cm³. Its acoustic impedance is 38.7 MRayl.", "The three waves' speeds in km/s are 9.83, 3.84 and 3.84 along a. Over all directions they range from 3.84 to 9.83.", "Debye temperature: 716 K, from a mean speed of 5.21 km/s, which is over the single crystal's directions and weights the slowest waves most.", "Cahill's model gives 1.54 W/(m K) at 300 K for the conductivity that its lattice would have as a glass, which is roughly the least that it could have.", "In RPBE it is a metal, whose electrons carry and scatter heat, so Slack's estimate is left out."]}, "run_times": {"this_calculation": ["RPBE relaxation in a fixed cell for the elastic constants, 5 runs (14 atoms, 2,048 k-points, spin-polarised): from 28 s (4 steps) to 2.6 min (5 steps) on 16 vCPUs, summing to 8.1 min."]}}